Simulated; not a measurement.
{"formula": "Sr2InSbS5", "space_group": "Cmc2_1", "property": "band gap", "method": {"name": "HSE06, without phonons or spin–orbit coupling, but for the values that name the coupling", "program": "dft", "known_error": "In our tests on 150 semiconductors to which it gave 1 to 4 eV, HSE06 missed the measured gap by 0.3 eV on average, and was up to about 1 eV too narrow in ionic ones."}, "notes": ["HSE06's band edges were sought on its k-mesh, at points where the ground state's bands lie at or near their edges, and where its own levels pointed to a narrower gap. So a place that symmetry doesn't fix is usually taken from those bands, and is only rough.", "The change that spin–orbit coupling makes to the gap is from HSE06 made self-consistent with it.", "Coordinates of k are in the reciprocal axes of the conventional cell."], "structure": {"cell": {"a": 4.04, "b": 17.689, "c": 12.366}, "sites": [["Sr", "4a", 0, 0.1104, 0], ["Sr", "4a", 0, 0.1297, 0.377], ["In", "4a", 0, 0.4433, 0.2373], ["Sb", "4a", 0, 0.2195, 0.6628], ["S", "4a", 0, 0.0429, 0.624], ["S", "4a", 0, 0.2806, 0.0179], ["S", "4a", 0, 0.3125, 0.323], ["S", "4a", 0, 0.3585, 0.6849], ["S", "4a", 0, 0.4942, 0.9111]], "relaxed_in": "r²SCAN+rVV10", "starting_structure": "a calculated one from the Alexandria database"}, "values": {"band_gap_eV": 1.91, "gap_type": "indirect", "valence_top_at": "near k = (0.25, 1, 0)", "conduction_bottom_at": "near k = (0, 1, 0.22)", "least_direct_gap_eV": 2.42, "least_direct_gap_at": "near k = (0, 1, 0.22)", "band_gap_with_spin_orbit_eV": 1.87, "least_direct_gap_with_spin_orbit_eV": 2.37}, "ground_state": {"method": "r²SCAN+rVV10", "program": "dft", "energy_above_hull_meV_per_atom": 14, "band_gap_eV": 1.52, "band_gap_with_spin_orbit_eV": 1.49, "magnetic_order": "none"}, "run_times": {"this_property": ["HSE06 single point with band energies, 2 runs (18 atoms): 30 s (10 k-points, bands at 3 k-points) and 61 s (24 k-points, bands at 5 k-points) on 16 vCPUs (AMD EPYC).", "HSE06+SOC single point with band energies (18 atoms, 10 k-points, bands at 3 k-points): 2.5 min on 32 vCPUs (AMD EPYC).", "Together these used 1.7 vCPU-hours."]}}